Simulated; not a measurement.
{"formula": "K2InVCl6", "space_group": "P-1", "property": "magnetic ground state among collinear orders", "method": {"name": "r²SCAN+U+rVV10 (U = 1 eV on V)", "program": "dft", "known_error": "On oxides and halides with a U in our tests, it told rightly whether a magnet has a net moment or is an antiferromagnet in 158 of 184, missed measured ordered moments by 0.3 μB on average, and gave an order to 10 of 11 that really have none. Its competing phases and elements may have used any of our builds. Put on one zero, their energies agreed within 0.13 meV per atom in nine of ten, but about one magnetic run in fifty ended in another state."}, "notes": ["The moments are spins alone, and a site's is that within a sphere whose radius is about 0.4 of its atom's shortest bond.", "In our tests on five chlorides and bromides, the gap in r²SCAN with a U was up to 1.5 eV too narrow.", "With a U, an order of the d orbitals can distort a crystal far more than it really does."], "caution": "Some of these results are doubtful; see the notes after them.", "structure": {"cell": {"a": 6.776, "b": 7.091, "c": 7.508, "alpha": 93.6, "beta": 116.08, "gamma": 115.76}, "sites": [["K", "2i", 0.4639, 0.224, 0.7266], ["In", "1a", 0, 0, 0], ["V", "1g", 0, 0.5, 0.5], ["Cl", "2i", 0.072, 0.7942, 0.3408], ["Cl", "2i", 0.1725, 0.3682, 0.3478], ["Cl", "2i", 0.4183, 0.7354, 0.8075]], "relaxed_in": "r²SCAN+U+rVV10 (U = 1 eV on V)", "starting_structure": "a calculated one from the Alexandria database"}, "values": {"magnetic_order": "antiferromagnetic", "kind_of_order_is_decided_in_this_method": true, "net_moment_μB_per_formula_unit": 0.0, "site_moments_μB": {"V": [1.79, -1.79]}, "list_of_orders": [{"order": "the ground state's order (spins opposed in none of the V–V pairs at 6.78 Å, none at 7.09 Å and all at 7.51 Å)", "energy_meV_per_magnetic_atom": -3.0}, {"order": "spins opposed in all of the V–V pairs at 6.78 Å, none at 7.09 Å and none at 7.51 Å", "energy_meV_per_magnetic_atom": -2.2}, {"order": "spins opposed in all of the V–V pairs at 6.78 Å, none at 7.09 Å and all at 7.51 Å", "energy_meV_per_magnetic_atom": -2.2}, {"order": "spins opposed in none of the V–V pairs at 6.78 Å, all at 7.09 Å and none at 7.51 Å", "energy_meV_per_magnetic_atom": -2.2}, {"order": "parallel spins", "energy_meV_per_magnetic_atom": 0}]}, "ground_state": {"method": "r²SCAN+U+rVV10", "program": "dft", "energy_above_hull_meV_per_atom": 113}, "notes_on_the_results": {"notes": ["By their coarse meshes of k-points, the list's energies can be several meV off.", "The crystal's relaxation began in space group R-3 with 10 atoms in the primitive cell, and didn't keep that symmetry.", "Spins are parallel out to 7.38 Å, and opposed in all of the V–V pairs at 7.51 Å and in all at 7.59 Å. The spins form alternating (001) layers, 6.4 Å apart. With its spins parallel, the net moment is 2.00 μB per formula unit, which counts the spin outside the spheres too.", "This is the lowest state found from 12 collinear starts. The list's distances and energies, per V, are from rougher runs with fewer k-points, on the structure relaxed from parallel spins. With the full k-points, and relaxed only where that promised a gain, this state lies 3.0 meV per V below parallel spins. Relaxing this order promised next to no gain, so its structure is the one to which the parallel start relaxed. The list leaves out further states, from −2.1 up.", "The electrons with a U may settle in several states, and this is the lowest that a search found in this cell. The orbitals with a U have less symmetry than the starting structure, and the atoms were free to follow. A run that starts from free atoms' orbitals, with high parallel spins, ends instead in a metal. That lies 32 meV per atom above the lowest state that a search of the orbitals finds, with both on a starting guess that a learned potential had relaxed and DFT hadn't."]}}